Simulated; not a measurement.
{"subject": "A step of wet etching: the Si–N bond of Si(NH₂)₂F–NHSiH₃, attacked in water by OH⁻, with 3 further water molecules", "context": "The cluster is a free molecule that stands for one site of silicon nitride, with no lattice to hold it. The etchant is met in TMAH, KOH and ammonia baths. Clusters and etchants are crossed systematically, so this needn't be a workable etch, and one step's rate isn't a film's etch rate.", "cluster_smiles": "N[Si:1](N)(F)[NH:2][SiH3]", "etchant_smiles": "[OH-:3]", "numbered_atoms": "1 is the centre, 2 leaves it, and 3 or an atom like it attacks. Protons on N, O, S and halogens are free to move, so the names are of the starting forms.", "total_charge": -1, "method": {"search": "A learned potential (OrbMol-v2), with a correction for the solvent that we fitted to DFT, searched at random for the complexes, intermediates and saddles, with protons passing directly or by way of the other molecules. It kept only paths on which the named etchant breaks the named bond, though a water may bind the centre too, and which leave the cluster's other bonds whole. So an attack by another of the molecules, on another bond or on a capping group may be faster. Most of that search ran on a quicker network that we taught to copy the potential, which then refined the lowest. All structures are closed shells, so no path by way of radicals, or of the solid's own electrons and holes, was searched.", "structures_and_vibrations": "B3LYP-D4 in PySCF, in a C-PCM continuum of water with SMD's radii (but at least 2 Å for metals), then converged the lowest candidates, followed each saddle downhill to both its ends by relaxations in short steps, and gave the vibrations, by differences of its forces. Its basis is def2-SVP on H to F, and def2-TZVP on heavier atoms without the main groups' f functions, with diffuse functions on N, chalcogens and halogens. Every structure, vibration and energy here is from DFT or beyond. ", "energies": "Final energies are single points by PySCF, in the def2-TZVPD basis with density fitting, in SMD's continuum of water at 25 °C, with SMD18's radii for Br and I and at least 2 Å for each metal. Elements past Kr have def2's scalar-relativistic core potentials, and there is no other relativity, no spin–orbit coupling and no counterpoise correction. The second continuum is C-PCM, with 1.2 times the van der Waals radii (1.32 Å for H, and at least 2.4 Å for metals) and no surface tensions. The values in a vacuum are on the same structures. There most ions with two or more negative charges don't bind their last electrons, which only the basis holds in. CCSD(T) is a composite estimate of its basis limit in a vacuum, with ωB97M-V's solvation energy added: Hartree–Fock in quadruple zeta, MP2's correlation extrapolated from triple and quadruple zeta (both by PySCF), and Psi4's DLPNO-CCSD(T) less its local MP2 in triple zeta, with its normal cut-offs, but for a tight one on pairs and looser ones on triples. The bases are jun-cc-pV(n+d)Z for H, B to F and Al to Cl, cc-pwCVnZ for the d block, and aug-cc-pwCVnZ less its highest diffuse shell for the heavier p block, with core potentials from Cu on. The d block's outer cores and the heavier p block's d shells are correlated, and other cores are frozen. On 14 small reactions of ours, the local approximation was 0.014 eV (0.6% of their mean size) from canonical CCSD(T) on average, and at most 0.04 eV (3%), and bound every complex a little too weakly.", "charges_and_bond_orders": "Charges, Wiberg's bond orders (both in intrinsic atomic orbitals) and frontier levels are ωB97M-V's in SMD. Atoms are numbered by their lines in that point's own structure, and angles are in degrees.", "free_energies": "A free energy adds to each method's energy the zero-point and thermal terms of a rigid rotor and harmonic oscillator, with Grimme's free-rotor entropy for soft modes, at 1 mol/L. Each state is the lowest arrangement that was found for it, with no symmetry number or entropy of conformers, so values are for one bond. Changes of conformer and of hydrogen bonds, the moves of protons away from an intermediate's centre or within the reactants' and products' complexes, and a metal's uptake of water are all taken to be fast.", "barriers_and_rates": "The barrier is the largest rise in free energy along the path, from the separate reactants, their complex, or any intermediate that is reached before that rise's top. B3LYP-D4, with estimated thermal terms, judges which minima off the path are so reached. But where such a minimum seemed deep enough to raise the barrier, and its way in lay within about 30 kJ/mol of that top, ωB97M-V at 25 °C settles it for all methods. Every method's barrier is along the path that is lowest by ωB97M-V, which needn't be its own lowest. Rates are Eyring's, with no tunnelling or recrossing. The continuum is that of pure water at 25 °C at every temperature, which is a rough stand-in for a hot or concentrated bath, and its own entropy is counted in the energy. Bringing molecules together costs a gas's entropy here, so a barrier from the separate reactants probably grows too fast with temperature, by roughly 15 kJ/mol in 100 K, and these rates give no reliable activation energy."}, "known_errors": "These calculations missed their check against measurements, in every method. On 31 measured rates of molecules in water, ωB97M-V's barriers are 13 kJ/mol (17%) off on average, which is over a hundredfold in rate. It orders 49 of 53 clearly different pairs of molecules' rates rightly, but its differences are about as far off as the measured ones are large. Against 19 etch rates of Si, Ge and their compounds, each taken as one site's barrier, it's 27 kJ/mol (30%) off, and orders only 16 of 21 clear pairs rightly, so it doesn't predict selectivities. Its 22 activation energies are 30 kJ/mol (51%) too low on average. No molecule tested an oxidation, fluoride's attack on Si, or any bond of Si or Ge but Si–O, and nothing tested HfO₂, ZrO₂, a low-k film or any III–V compound but AlN. For Si–N bonds, ωB97M-V's barriers are 38 kJ/mol (40%) too low on average against six etch rates of silicon nitride, and they wrongly make it faster than silica in dilute HF. Water's own path also runs in such a bath, so a barrier above water's doesn't mean that this etchant slows the step. In our own tests, three new searches in place of the one, with an earlier and less thorough way of following them up, moved 102 barriers by 4 kJ/mol (6%) on average, 13 of them by over 10, and by at most 26. Converging and vibrating the structures again in a triple-zeta basis on every atom moved 21 smaller cases' barriers by 1.2 kJ/mol (1.4%) on average, and by at most 4. The forces leave out the grid's response. Adding it, on a finer grid, moved 34 structures' free energies by 0.3 kJ/mol on average (0.4% of a typical barrier), and by at most 3.", "separate_reactants": {"about": "The zero of every level is the cluster alone at 1 mol/L, and the etchant together with its waters at 1 mol/L, each in the continuum.", "cluster": {"centre": "Si2", "centre's_charge": 1.85, "centre's_neighbours": [{"atoms": "Si2–N5", "group": "NH(Si), which leaves", "length_ang": 1.715, "bond_order": 0.76, "charge": -1.21, "hydrogen_bonds_accepted": 0}, {"atoms": "Si2–N1", "group": "NH₂", "length_ang": 1.704, "bond_order": 0.82, "charge": -1.06, "hydrogen_bonds_accepted": 0, "angle_from_the_leaving_atom": 121}, {"atoms": "Si2–N3", "group": "NH₂", "length_ang": 1.691, "bond_order": 0.86, "charge": -1.05, "hydrogen_bonds_accepted": 0, "angle_from_the_leaving_atom": 106}, {"atoms": "Si2–F4", "group": "F", "length_ang": 1.635, "bond_order": 0.59, "charge": -0.6, "hydrogen_bonds_accepted": 0, "angle_from_the_leaving_atom": 104}], "highest_filled_eV": -9.524, "lowest_empty_eV": 0.815}, "etchant_with_its_waters": {"molecules": "OH⁻ + 3 H₂O", "highest_filled_eV": -9.85}}, "mechanism": "associative: the centre takes a new group, and the bond breaks afterwards", "lowest_path_found": [{"point": "the reactants' complex", "molecules": "Si₂H₈N₃F + OH⁻ + 3 H₂O", "free_energy_at_25_C_kJ_per_mol": {"ωB97M-V": 30.7, "PBE0-D3(BJ)": 25.9, "r²SCAN-D4": 25.2, "LC-ωPBE-D3(BJ)": 33.8, "CCSD(T)": 33.0, "ωB97M-V in C-PCM": 32.3}, "energy_without_thermal_terms_by_ωB97M-V_kJ_per_mol": -34.5, "centre": "Si2", "centre's_charge": 1.86, "centre's_neighbours": [{"atoms": "Si2–N5", "group": "NH(Si), which leaves", "length_ang": 1.698, "bond_order": 0.81, "charge": -1.21, "hydrogen_bonds_accepted": 0}, {"atoms": "Si2–N1", "group": "NH₂", "length_ang": 1.713, "bond_order": 0.8, "charge": -1.03, "hydrogen_bonds_accepted": 1, "angle_from_the_leaving_atom": 116}, {"atoms": "Si2–N3", "group": "NH₂", "length_ang": 1.708, "bond_order": 0.82, "charge": -1.03, "hydrogen_bonds_accepted": 1, "angle_from_the_leaving_atom": 112}, {"atoms": "Si2–F4", "group": "F", "length_ang": 1.641, "bond_order": 0.58, "charge": -0.6, "hydrogen_bonds_accepted": 0, "angle_from_the_leaving_atom": 102}], "imaginary_modes_counted_as_real_per_cm": ["6i"]}, {"point": "saddle 1", "what": "Between the two ends of its descents, Si2–O7 forms.", "unstable_mode_per_cm": "95i", "that_mode_mostly_changes": ["Si2–O7"], "free_energy_at_25_C_kJ_per_mol": {"ωB97M-V": 51.5, "PBE0-D3(BJ)": 53.9, "r²SCAN-D4": 47.8, "LC-ωPBE-D3(BJ)": 57.3, "CCSD(T)": 57.1, "ωB97M-V in C-PCM": 50.8}, "energy_without_thermal_terms_by_ωB97M-V_kJ_per_mol": -15.2, "centre": "Si2", "centre's_charge": 1.83, "centre's_neighbours": [{"atoms": "Si2–N5", "group": "NH(Si), which leaves", "length_ang": 1.718, "bond_order": 0.77, "charge": -1.2, "hydrogen_bonds_accepted": 0}, {"atoms": "Si2–N1", "group": "NH₂", "length_ang": 1.724, "bond_order": 0.78, "charge": -1.02, "hydrogen_bonds_accepted": 1, "angle_from_the_leaving_atom": 115}, {"atoms": "Si2–N3", "group": "NH₂", "length_ang": 1.706, "bond_order": 0.82, "charge": -1.04, "hydrogen_bonds_accepted": 0, "angle_from_the_leaving_atom": 111}, {"atoms": "Si2–F4", "group": "F", "length_ang": 1.661, "bond_order": 0.56, "charge": -0.62, "hydrogen_bonds_accepted": 0, "angle_from_the_leaving_atom": 106}, {"atoms": "Si2–O7", "group": "OH", "length_ang": 2.679, "bond_order": 0.11, "charge": -0.93, "hydrogen_bonds_accepted": 2, "angle_from_the_leaving_atom": 84}]}, {"point": "intermediate 1", "what": "an adduct", "molecules": "Si₂H₉N₃OF⁻ + 3 H₂O", "free_energy_at_25_C_kJ_per_mol": {"ωB97M-V": -5.4, "PBE0-D3(BJ)": -2.3, "r²SCAN-D4": -9.0, "LC-ωPBE-D3(BJ)": 0.5, "CCSD(T)": -4.3, "ωB97M-V in C-PCM": -7.4}, "energy_without_thermal_terms_by_ωB97M-V_kJ_per_mol": -94.3, "centre": "Si2", "centre's_charge": 1.78, "centre's_neighbours": [{"atoms": "Si2–N5", "group": "NH(Si), which leaves", "length_ang": 1.755, "bond_order": 0.72, "charge": -1.18, "hydrogen_bonds_accepted": 0}, {"atoms": "Si2–N1", "group": "NH₂", "length_ang": 1.771, "bond_order": 0.7, "charge": -0.99, "hydrogen_bonds_accepted": 1, "angle_from_the_leaving_atom": 121}, {"atoms": "Si2–N3", "group": "NH₂", "length_ang": 1.77, "bond_order": 0.71, "charge": -1.0, "hydrogen_bonds_accepted": 1, "angle_from_the_leaving_atom": 120}, {"atoms": "Si2–F4", "group": "F", "length_ang": 1.782, "bond_order": 0.42, "charge": -0.67, "hydrogen_bonds_accepted": 0, "angle_from_the_leaving_atom": 88}, {"atoms": "Si2–O8", "group": "OH", "length_ang": 1.785, "bond_order": 0.54, "charge": -0.92, "hydrogen_bonds_accepted": 1, "angle_from_the_leaving_atom": 94}]}, {"point": "saddle 2", "what": "Between the two ends of its descents, H20 moves from O8 to N5.", "unstable_mode_per_cm": "768i", "that_mode_mostly_changes": ["O8–H20", "N5–H20"], "free_energy_at_25_C_kJ_per_mol": {"ωB97M-V": 31.1, "PBE0-D3(BJ)": 30.2, "r²SCAN-D4": 20.3, "LC-ωPBE-D3(BJ)": 32.2, "CCSD(T)": 34.4, "ωB97M-V in C-PCM": 33.8}, "energy_without_thermal_terms_by_ωB97M-V_kJ_per_mol": -48.6, "centre": "Si2", "centre's_charge": 1.79, "centre's_neighbours": [{"atoms": "Si2–N5", "group": "NH₂(Si), which leaves", "length_ang": 1.94, "bond_order": 0.47, "charge": -1.03, "hydrogen_bonds_accepted": 0}, {"atoms": "Si2–N1", "group": "NH₂", "length_ang": 1.756, "bond_order": 0.72, "charge": -1.01, "hydrogen_bonds_accepted": 1, "angle_from_the_leaving_atom": 92}, {"atoms": "Si2–N3", "group": "NH₂", "length_ang": 1.727, "bond_order": 0.8, "charge": -1.04, "hydrogen_bonds_accepted": 0, "angle_from_the_leaving_atom": 92}, {"atoms": "Si2–F4", "group": "F", "length_ang": 1.744, "bond_order": 0.47, "charge": -0.67, "hydrogen_bonds_accepted": 0, "angle_from_the_leaving_atom": 176}, {"atoms": "Si2–O7", "group": "OH", "length_ang": 1.706, "bond_order": 0.64, "charge": -0.89, "hydrogen_bonds_accepted": 1, "angle_from_the_leaving_atom": 86}], "other_changing_bonds": [{"atoms": "N5–H20", "length_ang": 1.21, "bond_order": 0.52}, {"atoms": "O8–H20", "length_ang": 1.334, "bond_order": 0.34}]}, {"point": "intermediate 2", "what": "an adduct", "molecules": "Si₂H₁₀N₃OF + OH⁻ + 2 H₂O", "free_energy_at_25_C_kJ_per_mol": {"ωB97M-V": 25.2, "PBE0-D3(BJ)": 28.0, "r²SCAN-D4": 19.6, "LC-ωPBE-D3(BJ)": 28.8, "CCSD(T)": 30.5, "ωB97M-V in C-PCM": 27.2}, "energy_without_thermal_terms_by_ωB97M-V_kJ_per_mol": -55.3, "centre": "Si2", "centre's_charge": 1.8, "centre's_neighbours": [{"atoms": "Si2–N5", "group": "NH₂(Si), which leaves", "length_ang": 2.126, "bond_order": 0.33, "charge": -0.96, "hydrogen_bonds_accepted": 0}, {"atoms": "Si2–N1", "group": "NH₂", "length_ang": 1.722, "bond_order": 0.81, "charge": -1.04, "hydrogen_bonds_accepted": 0, "angle_from_the_leaving_atom": 87}, {"atoms": "Si2–N3", "group": "NH₂", "length_ang": 1.751, "bond_order": 0.73, "charge": -1.02, "hydrogen_bonds_accepted": 1, "angle_from_the_leaving_atom": 87}, {"atoms": "Si2–F4", "group": "F", "length_ang": 1.714, "bond_order": 0.49, "charge": -0.66, "hydrogen_bonds_accepted": 0, "angle_from_the_leaving_atom": 177}, {"atoms": "Si2–O7", "group": "OH", "length_ang": 1.658, "bond_order": 0.73, "charge": -0.97, "hydrogen_bonds_accepted": 0, "angle_from_the_leaving_atom": 88}]}, {"point": "saddle 3", "what": "Between the two ends of its descents, Si2–N5 breaks and H15 moves from O7 to O8.", "unstable_mode_per_cm": "143i", "that_mode_mostly_changes": ["Si2–N5"], "free_energy_at_25_C_kJ_per_mol": {"ωB97M-V": 25.6, "PBE0-D3(BJ)": 29.1, "r²SCAN-D4": 20.5, "LC-ωPBE-D3(BJ)": 31.6, "CCSD(T)": 31.3, "ωB97M-V in C-PCM": 27.0}, "energy_without_thermal_terms_by_ωB97M-V_kJ_per_mol": -52.7, "centre": "Si2", "centre's_charge": 1.82, "centre's_neighbours": [{"atoms": "Si2–N5", "group": "NH₂(Si), which leaves", "length_ang": 2.368, "bond_order": 0.22, "charge": -0.98, "hydrogen_bonds_accepted": 0}, {"atoms": "Si2–N1", "group": "NH₂", "length_ang": 1.716, "bond_order": 0.81, "charge": -1.05, "hydrogen_bonds_accepted": 0, "angle_from_the_leaving_atom": 84}, {"atoms": "Si2–N3", "group": "NH₂", "length_ang": 1.743, "bond_order": 0.74, "charge": -1.02, "hydrogen_bonds_accepted": 1, "angle_from_the_leaving_atom": 84}, {"atoms": "Si2–F4", "group": "F", "length_ang": 1.686, "bond_order": 0.52, "charge": -0.65, "hydrogen_bonds_accepted": 0, "angle_from_the_leaving_atom": 176}, {"atoms": "Si2–O7", "group": "OH", "length_ang": 1.639, "bond_order": 0.77, "charge": -0.97, "hydrogen_bonds_accepted": 0, "angle_from_the_leaving_atom": 85}], "other_changing_bonds": [{"atoms": "O7–H15", "length_ang": 1.029, "bond_order": 0.64}, {"atoms": "O8–H15", "length_ang": 1.534, "bond_order": 0.21}]}, {"point": "the products' complex", "molecules": "SiH₄N₂OF⁻ + SiH₅N + 3 H₂O", "free_energy_at_25_C_kJ_per_mol": {"ωB97M-V": -26.7, "PBE0-D3(BJ)": -25.6, "r²SCAN-D4": -31.8, "LC-ωPBE-D3(BJ)": -20.6, "CCSD(T)": -26.2, "ωB97M-V in C-PCM": -24.4}, "energy_without_thermal_terms_by_ωB97M-V_kJ_per_mol": -99.0, "centre": "Si2", "centre's_charge": 1.84, "centre's_neighbours": [{"atoms": "Si2–N5", "group": "NH₂(Si), which leaves", "length_ang": 3.701, "bond_order": 0, "charge": -1.02, "hydrogen_bonds_accepted": 1}, {"atoms": "Si2–N1", "group": "NH₂", "length_ang": 1.739, "bond_order": 0.74, "charge": -1.03, "hydrogen_bonds_accepted": 1}, {"atoms": "Si2–N3", "group": "NH₂", "length_ang": 1.713, "bond_order": 0.8, "charge": -1.07, "hydrogen_bonds_accepted": 0}, {"atoms": "Si2–F4", "group": "F", "length_ang": 1.657, "bond_order": 0.56, "charge": -0.62, "hydrogen_bonds_accepted": 0}, {"atoms": "Si2–O7", "group": "O", "length_ang": 1.584, "bond_order": 0.97, "charge": -1.08, "hydrogen_bonds_accepted": 3}]}], "barrier": {"at_25_C_kJ_per_mol": {"ωB97M-V": 51.5, "PBE0-D3(BJ)": 53.9, "r²SCAN-D4": 47.8, "LC-ωPBE-D3(BJ)": 57.3, "CCSD(T)": 57.1, "ωB97M-V in C-PCM": 50.8}, "range_over_the_methods_kJ_per_mol": 9.5, "that_range_as_percent_of_ωB97M-V's_barrier": 18, "by_ωB97M-V_it_runs": "from the separate reactants to saddle 1", "its_parts_by_ωB97M-V_kJ_per_mol": {"energy_in_a_vacuum": -73.1, "the_continuum": 57.9, "zero_point_energy": 10.7, "thermal_enthalpy": -3.1, "minus_T_times_entropy": 59.1}, "the_same_rise_by_the_structures'_B3LYP-D4_kJ_per_mol": 55.1}, "rates": [{"celsius": 25, "barrier_by_ωB97M-V_kJ_per_mol": 51.5, "log10_of_the_rate_per_second_with_1_mol_per_L_of_etchant": {"ωB97M-V": 3.8, "PBE0-D3(BJ)": 3.4, "r²SCAN-D4": 4.4, "LC-ωPBE-D3(BJ)": 2.8, "CCSD(T)": 2.8, "ωB97M-V in C-PCM": 3.9}, "log10_of_the_dilute_rate_constant_from_the_separate_reactants_by_ωB97M-V_L_per_mol_s": 3.8}, {"celsius": 80, "barrier_by_ωB97M-V_kJ_per_mol": 62.2, "log10_of_the_rate_per_second_with_1_mol_per_L_of_etchant": {"ωB97M-V": 3.7, "PBE0-D3(BJ)": 3.3, "r²SCAN-D4": 4.2, "LC-ωPBE-D3(BJ)": 2.8, "CCSD(T)": 2.8, "ωB97M-V in C-PCM": 3.8}}], "other_minima": [{"point": "intermediate 3", "what": "an adduct", "molecules": "Si₂H₉N₃OF⁻ + 3 H₂O", "free_energy_at_25_C_kJ_per_mol": {"ωB97M-V": -13.7, "PBE0-D3(BJ)": -11.7, "r²SCAN-D4": -20.2, "LC-ωPBE-D3(BJ)": -10.8, "CCSD(T)": -11.9, "ωB97M-V in C-PCM": -6.9}, "energy_without_thermal_terms_by_ωB97M-V_kJ_per_mol": -94.4, "centre": "Si2", "centre's_charge": 1.77, "centre's_neighbours": [{"atoms": "Si2–N5", "group": "NH(Si), which leaves", "length_ang": 1.752, "bond_order": 0.72, "charge": -1.19, "hydrogen_bonds_accepted": 0}, {"atoms": "Si2–N1", "group": "NH₂", "length_ang": 1.765, "bond_order": 0.71, "charge": -1.01, "hydrogen_bonds_accepted": 1, "angle_from_the_leaving_atom": 121}, {"atoms": "Si2–N3", "group": "NH₃", "length_ang": 2.101, "bond_order": 0.34, "charge": -0.77, "hydrogen_bonds_accepted": 0, "angle_from_the_leaving_atom": 88}, {"atoms": "Si2–F4", "group": "F", "length_ang": 1.747, "bond_order": 0.45, "charge": -0.65, "hydrogen_bonds_accepted": 0, "angle_from_the_leaving_atom": 90}, {"atoms": "Si2–O7", "group": "O", "length_ang": 1.615, "bond_order": 0.89, "charge": -1.08, "hydrogen_bonds_accepted": 2, "angle_from_the_leaving_atom": 120}]}, {"point": "intermediate 4", "what": "an adduct", "molecules": "Si₂H₁₀N₃OF + OH⁻ + 2 H₂O", "free_energy_at_25_C_kJ_per_mol": {"ωB97M-V": -12.7, "PBE0-D3(BJ)": -9.2, "r²SCAN-D4": -19.4, "LC-ωPBE-D3(BJ)": -9.0, "CCSD(T)": -9.8, "ωB97M-V in C-PCM": -14.1}, "energy_without_thermal_terms_by_ωB97M-V_kJ_per_mol": -91.8, "centre": "Si2", "centre's_charge": 1.79, "centre's_neighbours": [{"atoms": "Si2–N5", "group": "NH(Si), which leaves", "length_ang": 1.75, "bond_order": 0.71, "charge": -1.19, "hydrogen_bonds_accepted": 0}, {"atoms": "Si2–N1", "group": "NH₂", "length_ang": 1.732, "bond_order": 0.79, "charge": -1.05, "hydrogen_bonds_accepted": 0, "angle_from_the_leaving_atom": 122}, {"atoms": "Si2–N3", "group": "NH₃", "length_ang": 2.009, "bond_order": 0.41, "charge": -0.78, "hydrogen_bonds_accepted": 0, "angle_from_the_leaving_atom": 89}, {"atoms": "Si2–F4", "group": "F", "length_ang": 1.732, "bond_order": 0.46, "charge": -0.65, "hydrogen_bonds_accepted": 0, "angle_from_the_leaving_atom": 90}, {"atoms": "Si2–O7", "group": "OH", "length_ang": 1.665, "bond_order": 0.73, "charge": -0.97, "hydrogen_bonds_accepted": 0, "angle_from_the_leaving_atom": 117}]}], "ways_into_side_wells": [{"from": "intermediate 1", "to": "intermediate 4", "point": "saddle 4", "what": "Between the two ends of its descents, H13 moves from O8 to N3.", "unstable_mode_per_cm": "950i", "that_mode_mostly_changes": ["N3–H13", "O8–H13"], "free_energy_at_25_C_kJ_per_mol": {"ωB97M-V": 6.8, "PBE0-D3(BJ)": 6.9, "r²SCAN-D4": -3.0, "LC-ωPBE-D3(BJ)": 9.2, "CCSD(T)": 8.9, "ωB97M-V in C-PCM": 3.8}, "energy_without_thermal_terms_by_ωB97M-V_kJ_per_mol": -69.8, "centre": "Si2", "centre's_charge": 1.78, "centre's_neighbours": [{"atoms": "Si2–N5", "group": "NH(Si), which leaves", "length_ang": 1.765, "bond_order": 0.69, "charge": -1.17, "hydrogen_bonds_accepted": 1}, {"atoms": "Si2–N1", "group": "NH₂", "length_ang": 1.731, "bond_order": 0.8, "charge": -1.05, "hydrogen_bonds_accepted": 0, "angle_from_the_leaving_atom": 123}, {"atoms": "Si2–N3", "group": "NH₂", "length_ang": 1.875, "bond_order": 0.55, "charge": -0.91, "hydrogen_bonds_accepted": 1, "angle_from_the_leaving_atom": 92}, {"atoms": "Si2–F4", "group": "F", "length_ang": 1.779, "bond_order": 0.43, "charge": -0.66, "hydrogen_bonds_accepted": 0, "angle_from_the_leaving_atom": 87}, {"atoms": "Si2–O7", "group": "OH", "length_ang": 1.706, "bond_order": 0.65, "charge": -0.89, "hydrogen_bonds_accepted": 1, "angle_from_the_leaving_atom": 118}], "other_changing_bonds": [{"atoms": "N3–H13", "length_ang": 1.339, "bond_order": 0.41}, {"atoms": "O8–H13", "length_ang": 1.187, "bond_order": 0.46}]}], "net_reaction": {"about": "That bond's reaction with the neutral reagent, between separate molecules in the continuum with no explicit water, each at 1 mol/L but for water, which is pure. Against eight measured equilibria, ωB97M-V's net reactions are 28 kJ/mol (109%) too favourable for the four in which HF replaces a borate's OH, and 6 (47%) off on average for the rest.", "smiles": "N[Si](N)(F)N[SiH3] + O >> N[SiH3] + N[Si](N)(O)F", "free_energy_at_25_C_kJ_per_mol": {"ωB97M-V": -39.7, "PBE0-D3(BJ)": -36.4, "r²SCAN-D4": -41.8, "LC-ωPBE-D3(BJ)": -35.8, "CCSD(T)": -38.2, "ωB97M-V in C-PCM": -43.9}, "energy_without_thermal_terms_by_ωB97M-V_kJ_per_mol": -24.5}, "other_saddles_or_held_points": {"about": "These are the structures' own B3LYP-D4 energies, with no thermal terms, above the reactants' complex. None is on the paths above.", "list": [{"between": ["intermediate 4", "intermediate 3"], "is_a_saddle": true, "energy_kJ_per_mol": -33.3, "changing_bonds_ang": ["O–H 1.13", "O–H 1.32"]}, {"between": ["the products' complex", "intermediate 1"], "is_a_saddle": true, "energy_kJ_per_mol": 16.2, "changing_bonds_ang": ["Si–N 1.99", "N–H 1.21", "O–H 1.73", "O–H 1.32"]}, {"between": ["intermediate 1", "an adduct"], "is_a_saddle": true, "energy_kJ_per_mol": 32.4, "changing_bonds_ang": ["O–H 1.04", "O–H 1.51", "O–H 1.16", "O–H 1.27"]}, {"between": ["the products' complex", "intermediate 3"], "is_a_saddle": true, "energy_kJ_per_mol": 32.7, "changing_bonds_ang": ["Si–N 1.99", "N–H 1.26", "O–H 1.27"]}, {"between": ["the reactants' complex", "an adduct"], "is_a_saddle": true, "energy_kJ_per_mol": 42.3, "changing_bonds_ang": ["Si–O 2.66"]}]}, "starts_in_the_search": 8857, "series": ["Si–NHSiH₃, with NH₂ or F on the centre, in which what changes is the number of F groups on the centre", "Si(NH₂)₂F–NHSiH₃ with each etchant"], "structures_ang": {"the separate cluster": ["N 1.978 -0.869 -0.623", "Si 0.960 0.347 0.002", "N 0.680 -0.005 1.632", "F 1.819 1.703 -0.305", "N -0.572 0.676 -0.695", "Si -2.114 -0.007 -0.296", "H 1.685 -1.843 -0.571", "H 2.507 -0.700 -1.476", "H 1.382 -0.459 2.212", "H -0.009 0.494 2.191", "H -0.570 1.290 -1.511", "H -3.070 0.368 -1.366", "H -2.635 0.493 1.004", "H -2.042 -1.488 -0.196"], "the reactants' complex": ["N 1.702 0.604 -1.335", "Si 1.656 -0.147 0.203", "N 1.344 -1.805 -0.065", "F 3.103 0.096 0.939", "N 0.579 0.538 1.322", "Si 0.910 1.346 2.816", "O -1.061 -2.330 -1.709", "O -2.347 0.242 1.035", "O -0.890 1.689 -2.197", "O -2.599 -0.196 -1.484", "H 2.172 1.507 -1.409", "H 1.955 0.027 -2.138", "H 1.943 -2.316 -0.714", "H 1.145 -2.386 0.748", "H -0.431 0.428 1.127", "H -0.384 1.816 3.368", "H 1.808 2.516 2.629", "H 1.558 0.459 3.819", "H -0.294 -2.103 -1.141", "H -2.508 0.049 0.039", "H -2.570 -0.581 1.492", "H -1.579 0.994 -1.962", "H -0.041 1.301 -1.892", "H -1.677 -1.535 -1.643", "H -3.495 -0.213 -1.847"], "saddle 1": ["N 1.388 1.082 -0.703", "Si 1.144 0.126 0.710", "N -0.083 0.419 1.858", "F 2.441 0.670 1.593", "N 1.397 -1.561 0.505", "Si 0.718 -2.848 1.434", "O -1.089 -0.310 -0.705", "O -0.060 -0.651 -3.021", "O -0.390 3.332 -0.528", "O -2.643 1.686 -0.437", "H 1.007 0.724 -1.579", "H 2.340 1.417 -0.848", "H -1.048 0.441 1.545", "H 0.091 1.093 2.600", "H 1.874 -1.843 -0.352", "H 1.315 -4.121 0.957", "H -0.762 -2.955 1.301", "H 1.012 -2.694 2.882", "H -1.430 -1.141 -0.348", "H -0.520 -0.544 -2.103", "H -0.671 -0.253 -3.657", "H -1.243 2.841 -0.475", "H 0.279 2.604 -0.567", "H -2.048 0.835 -0.517", "H -3.018 1.654 0.455"], "intermediate 1": ["N -0.444 -0.083 -1.448", "Si -0.251 -0.548 0.249", "N 0.924 0.320 1.247", "F 1.076 -1.620 -0.268", "N -1.061 -1.969 0.885", "Si -0.463 -3.577 0.887", "O 1.829 2.650 0.003", "O -1.570 0.569 0.691", "O -0.980 3.193 0.155", "O 1.349 1.678 -2.562", "H -0.240 -0.837 -2.102", "H -1.359 0.302 -1.681", "H 1.745 -0.217 1.525", "H 0.547 0.791 2.069", "H -1.993 -1.834 1.273", "H -0.251 -4.166 -0.464", "H -1.484 -4.429 1.564", "H 0.809 -3.757 1.640", "H 1.559 1.793 0.448", "H -1.229 2.252 0.342", "H -1.780 0.562 1.635", "H -0.002 3.156 0.099", "H 0.822 2.291 -3.096", "H 1.773 2.424 -0.953", "H 0.675 1.055 -2.139"], "saddle 2": ["N 1.407 -0.963 -0.992", "Si -0.344 -0.839 -0.985", "N -1.291 -0.533 -2.397", "F -0.461 -2.556 -1.272", "N -0.263 1.051 -0.554", "Si -1.718 1.826 0.089", "O -1.115 -1.038 0.523", "O 1.558 1.564 1.146", "O 2.279 -2.013 1.489", "O 0.447 -0.234 2.737", "H 1.949 -0.109 -1.110", "H 1.787 -1.685 -1.603", "H -1.517 -1.275 -3.052", "H -1.459 0.388 -2.787", "H 0.049 1.554 -1.391", "H -2.962 1.266 -0.484", "H -1.658 3.271 -0.253", "H -1.739 1.692 1.561", "H -1.403 -1.949 0.675", "H 0.611 1.289 0.247", "H 1.431 2.488 1.404", "H 1.721 -1.485 2.100", "H 1.997 -1.662 0.601", "H -0.203 -0.558 2.076", "H 0.898 0.511 2.231"], "intermediate 2": ["N 1.664 1.860 1.418", "Si 1.373 0.504 0.397", "N 1.348 0.555 -1.353", "F 3.031 0.070 0.414", "N -0.658 1.129 0.337", "Si -1.611 0.852 1.819", "O 0.851 -0.899 1.110", "O -0.735 -2.438 -0.245", "O -2.193 -0.677 -1.422", "O 0.958 -2.138 -2.278", "H 2.616 2.119 1.658", "H 1.007 2.608 1.610", "H -0.692 2.113 0.048", "H 2.251 0.750 -1.784", "H 0.203 -1.508 0.610", "H -0.794 1.152 3.012", "H -2.788 1.756 1.803", "H -2.072 -0.549 1.826", "H 0.632 1.099 -1.829", "H -1.124 0.600 -0.425", "H -1.138 -3.208 0.179", "H -1.668 -1.431 -0.968", "H -1.919 -0.703 -2.350", "H 1.136 -1.198 -2.026", "H 0.322 -2.416 -1.560"], "saddle 3": ["N 1.833 1.704 1.417", "Si 1.572 0.381 0.355", "N 1.458 0.520 -1.379", "F 3.190 -0.095 0.341", "N -0.656 1.182 0.306", "Si -1.592 0.945 1.781", "O 0.927 -0.974 1.013", "O -0.750 -2.373 -0.327", "O -2.273 -0.655 -1.507", "O 0.907 -2.120 -2.393", "H 2.788 2.007 1.589", "H 1.172 2.457 1.569", "H -0.611 2.165 0.021", "H 2.343 0.737 -1.838", "H 0.234 -1.534 0.498", "H -0.803 1.404 2.946", "H -2.858 1.725 1.743", "H -1.923 -0.488 1.908", "H 0.728 1.098 -1.786", "H -1.116 0.675 -0.467", "H -1.106 -3.165 0.100", "H -1.748 -1.384 -1.021", "H -3.142 -0.638 -1.082", "H 1.154 -1.201 -2.124", "H 0.272 -2.371 -1.663"], "the products' complex": ["N 1.869 -0.974 -1.661", "Si 0.143 -0.892 -1.856", "N -0.503 -2.325 -1.178", "F -0.113 -0.922 -3.492", "N -0.306 0.027 1.702", "Si -0.902 1.262 2.758", "O -0.507 0.429 -1.270", "O -3.072 0.614 -0.682", "O 2.456 0.098 0.931", "O 1.209 2.355 -0.567", "H 2.416 -0.360 -2.266", "H 2.275 -1.909 -1.716", "H -0.264 -3.236 -1.566", "H -1.470 -2.321 -0.856", "H -0.532 -0.936 1.954", "H -2.387 1.392 2.804", "H -0.350 2.563 2.311", "H -0.438 0.966 4.137", "H -0.480 0.158 0.693", "H -2.097 0.531 -0.908", "H -3.153 0.226 0.201", "H 1.559 0.067 1.344", "H 2.305 -0.317 0.042", "H 0.541 1.673 -0.861", "H 1.800 1.832 0.004"], "intermediate 3": ["N 0.126 -2.002 -0.017", "Si -0.307 -0.292 0.027", "N 0.997 -0.174 1.670", "F -1.486 -0.527 -1.240", "N -1.578 0.282 1.088", "Si -3.212 0.553 0.630", "O 0.620 0.769 -0.762", "O 3.164 0.613 -0.845", "O 2.716 -2.149 -1.156", "O -0.637 2.781 -1.819", "H 0.334 -2.465 0.866", "H -0.523 -2.590 -0.539", "H 1.087 0.799 1.973", "H 1.935 -0.477 1.398", "H -1.342 0.566 2.036", "H -3.914 1.122 1.816", "H -3.380 1.532 -0.481", "H -3.951 -0.677 0.238", "H 0.733 -0.722 2.495", "H 3.440 1.068 -1.653", "H 2.136 0.706 -0.814", "H 2.992 -1.207 -1.100", "H 1.788 -2.132 -0.793", "H -1.573 2.647 -1.611", "H -0.164 1.979 -1.405"], "intermediate 4": ["N -2.433 -0.329 0.217", "Si -0.894 0.422 0.474", "N -0.216 -0.598 -1.119", "F -1.534 1.350 1.789", "N -0.443 1.906 -0.335", "Si -0.717 3.498 0.255", "O 0.239 -0.286 1.469", "O 2.005 -2.027 0.566", "O 2.835 -0.237 -1.111", "O 0.100 -3.531 -0.323", "H -3.165 -0.235 0.915", "H -2.562 -1.163 -0.347", "H 0.774 -0.390 -1.314", "H -0.270 -1.618 -0.981", "H 0.020 1.857 -1.240", "H -2.154 3.835 0.451", "H -0.023 3.805 1.536", "H -0.184 4.443 -0.766", "H -0.745 -0.378 -1.967", "H 0.906 -0.952 1.115", "H 2.598 -2.354 1.257", "H 2.914 0.593 -0.618", "H 2.595 -0.938 -0.411", "H -0.526 -3.664 0.404", "H 0.878 -3.012 0.086"], "saddle 4": ["N -2.748 -0.045 -0.162", "Si -1.081 0.089 0.288", "N -0.486 -1.087 -1.045", "F -1.560 1.179 1.610", "N -0.039 1.390 -0.292", "Si -0.186 3.045 0.181", "O -0.460 -0.980 1.463", "O 1.972 -1.665 -1.029", "O 2.671 0.464 0.493", "O 1.245 -3.136 1.158", "H -3.465 0.550 0.240", "H -3.054 -0.501 -1.015", "H 0.822 -1.373 -1.069", "H -0.950 -1.996 -0.963", "H 0.377 1.252 -1.212", "H -1.563 3.602 0.091", "H 0.317 3.307 1.553", "H 0.662 3.839 -0.754", "H -0.731 -0.746 -1.978", "H -0.598 -0.658 2.364", "H 2.257 -1.865 -1.932", "H 1.790 0.884 0.406", "H 2.564 -0.334 -0.086", "H 0.595 -2.425 1.363", "H 1.649 -2.789 0.327"]}, "run_times": ["search by a learned potential (OrbMol-v2) plus a model of solvation (25 atoms): 723 s on 32 vCPUs (AMD EPYC).", "convergence of saddles, with the descents to their ends, by B3LYP-D4 in C-PCM water, in PySCF, 9 runs (25 atoms): 390 to 804 s each on 8 vCPUs (AMD EPYC).", "relaxation of the lowest candidates by B3LYP-D4 in C-PCM water, in PySCF, 7 runs (25 atoms): 53 to 615 s each on 8 vCPUs (AMD EPYC, Intel Xeon).", "vibrations by B3LYP-D4 in C-PCM water, in PySCF, 11 runs (14 to 25 atoms): 147 to 1,193 s each on 16 vCPUs (AMD EPYC, Intel Xeon).", "def2-TZVPD single points in PySCF, in four functionals in SMD water, and in ωB97M-V also in C-PCM and a vacuum, 19 runs (3 to 25 atoms): 18 to 1,386 s each on 4 vCPUs (AMD EPYC, Intel Xeon).", "search by a learned potential (OrbMol-v2) plus a model of solvation, 3 runs (11 to 14 atoms): 147 to 298 s each on 16 vCPUs (AMD EPYC).", "relaxation of the lowest candidates by B3LYP-D4 in C-PCM water, in PySCF, 5 runs (3 to 14 atoms): 17 to 169 s each on 4 vCPUs (AMD EPYC).", "vibrations by B3LYP-D4 in C-PCM water, in PySCF, 4 runs (3 to 11 atoms): 7 to 106 s each on 4 vCPUs (AMD EPYC).", "search by a learned potential (OrbMol-v2) plus a model of solvation, 3 runs (3 to 10 atoms): 10 to 41 s each on 4 vCPUs (AMD EPYC)."]}